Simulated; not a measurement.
{"formula": "La4SbP2", "space_group": "Cmcm", "property": "electron–phonon coupling and superconductivity", "method": {"name": "An attempt at harmonic phonons and their coupling to the electrons by linear response in r²SCAN, without spin–orbit coupling, and then at the isotropic Eliashberg equations, with an assumed μ* of 0.13, the conventional value (arXiv:cond-mat/9604124), which we take at the phonons' root mean square energy", "program": "dft", "known_error": "In our tests on 39 superconductors it gave 0.3 to 5.5 times the measured transition temperature, and typically 1.3 times, on 20 its λ was typically 1.5 times the value inferred from experiment, and a few metals that hardly superconduct, or don't, got transitions of up to 12 K."}, "notes": ["The second relaxation and the linear response have no dispersion forces.", "The remaining notes are on the crystal's structure and ground state.", "r²SCAN+rVV10 can give a metal moments that are too large, or that the real one lacks, and can choose the wrong order."], "caution": "Some of these results are doubtful; see the notes after them.", "structure": {"cell": {"a": 4.339, "b": 13.986, "c": 14.339}, "sites": [["La", "4a", 0, 0, 0], ["La", "4c", 0, 0.4384, 0.25], ["La", "8f", 0, 0.2677, 0.6167], ["Sb", "4c", 0, 0.1069, 0.25], ["P", "8f", 0, 0.3644, 0.0605]], "relaxed_in": "r²SCAN+rVV10", "starting_structure": "a calculated one from the Alexandria database"}, "values": {"electron_phonon_coupling_lambda": null, "superconducting_temperature_K": null}, "ground_state": {"method": "r²SCAN+rVV10", "program": "dft", "energy_above_hull_meV_per_atom": 28, "magnetic_order": "ferromagnetic", "kind_of_order_is_decided_in_this_method": false}, "notes_on_the_results": {"notes": ["No value is given. The ground state has moments, which a run in PBEsol didn't keep, and this calculation is of the crystal without them.", "The run's numbers follow all the same. They may be far off.", "The DFT code relaxed the crystal again in r²SCAN, where its volume is 0.6% larger. Linear response gave its harmonic phonons and their coupling to the electrons, on a mesh that stands for a supercell 13 Å wide. The electrons' smearing of 0.4 eV, with which the phonons were calculated, can hide a weak charge-density wave. For the sums over the Fermi surface, the phonons and their coupling were interpolated onto a much denser mesh.", "Coupling: λ = 0.30, with 0.68 states per eV per atom at r²SCAN's Fermi level. The phonons that couple have a logarithmic mean of 11.7 meV and a root mean square of 15.7 meV, so λ⟨ω²⟩ = 75 meV². That product goes inversely as the mass of the atoms that move, so it weighs light atoms most, and compares the strength of scattering only between crystals of like masses. The highest phonon is 34.6 meV.", "Phonons under 12.0 meV give half of λ. By wavevector, the 45% of the zone that couples most strongly gives half. The three lowest of the 42 branches give 13%. By the atoms that move, La gives 0.21, Sb gives 0.04 and P gives 0.05.", "Transition: the isotropic Eliashberg equations give none down to 0.1 K with an assumed repulsion of μ* = 0.13, or even 0.10.", "The coupling makes the electrons 1 + λ = 1.30 times as heavy, and with that their heat capacity over the temperature is γ = 14.66 mJ/(mol K²) per formula unit. The bands alone give a plasma energy of E = 1.8 eV and a Fermi speed of v = 0.24 × 10⁶ m/s, in the mean over directions. With no isotropic transition, no gap, penetration depth or coherence length is given.", "With an eighth of the points on the mesh for the Fermi surface, λ comes out within 1%. The density of states on the mesh for the Fermi surface is 3% below the converged one, so λ is probably about as much too low. The figure that is given for the states at the Fermi level is the converged one, and not the mesh's. The phonons' own mesh wasn't refined. The phonons were calculated directly at none of the wavevectors that would double the primitive cell, so an instability there could be missed.", "The remaining notes are on the crystal's structure and ground state.", "The magnetic order is undecided, since a rougher run with opposed spins, which are slight within the atomic spheres, ended near or below parallel spins and wasn't followed up."]}, "run_times": {"this_property": ["r²SCAN single point (14 atoms, 24 k-points): 18 s on 4 vCPUs (Intel Xeon).", "r²SCAN single point (14 atoms, 216 k-points): 18 s on 16 vCPUs (Intel Xeon).", "r²SCAN relaxation (14 atoms, 96 k-points, 5 steps): 34 s on 16 vCPUs (Intel Xeon).", "r²SCAN DFPT electron–phonon coupling with its ground state, Boltzmann resistivity and Eliashberg equations (14 atoms, 135 k-points, 5-point q-mesh, 2,560-point fine k- and q-mesh): 2.0 h on 60 vCPUs (Intel Xeon).", "Together these used 119 vCPU-hours."]}}